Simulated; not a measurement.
{"formula": "Ta2Fe3Sn", "space_group": "P6_3/mmc", "property": "optical response and colour of a metal", "method": {"name": "r²SCAN", "program": "dft", "known_error": "In our tests on 21 metals, its reflectance near 633 nm missed the measured one by 4 percentage points in the median, but by 19 to 28 in copper, TiN and AuAl₂, and in an earlier test by 38 in VN."}, "notes": ["The spectrum is that of independent particles, without local fields or spin–orbit coupling. The free electrons' damping isn't calculated, but taken as 0.1 eV. The transitions between bands are smeared by 0.1 eV, and their lifetimes, which would smooth peaks and dips, are left out.", "A reflectance is a flat surface's at normal incidence, and the colour is that of its mirror reflection in daylight. They and ε are means over polarisations. The film is free-standing and has that mean ε, and the sunlight is AM1.5G. The sphere is far smaller than the wavelength, and a value for a range is a mean over photon energy.", "These are the figures of the magnetic order that is given, and can change much with that order. The plasma energy and colour can be far off if the moments are false.", "The lowest plasmon is taken as the first energy at which ε₁ rises through zero with an ε₂ under 2, or under 5 if that zero is sharp. The strongest peak of energy loss can lie far higher. Over 8 eV ε₁ often grazes zero, so the plasmon can be many eV wide, and another zero could have counted. Its energy hasn't been tested against measurement.", "The remaining notes are on the crystal's structure and ground state.", "r²SCAN puts the magnetic metals Cr, Fe and Co too low in energy beside many of their compounds, so one that has been made can seem unstable, most of all where that element is among its competing phases. r²SCAN puts grey tin, the reference for Sn, about 0.1 eV per atom too far below white tin, the metal (against the real difference in Mehl et al., arXiv:2010.07168). So a metal's formation energy can be about 0.1 eV too high for each Sn atom, as our fit to measured intermetallics also finds, with a wide scatter. That changes its energy above the hull only where elemental Sn is a competing phase.", "r²SCAN can give a metal moments that are too large, or that the real one lacks, and can choose the wrong order."], "values": {"unscreened_plasma_energy_of_free_electrons_eV": 1.87, "least_unscreened_plasma_energy_over_polarisations_eV": 1.81, "polarisation_of_plasmon_and_onset": "none, as they are those of the mean ε", "lowest_plasmon_eV": 19.02, "interband_onset_eV": null, "reflectance_percent": {"450 nm": 51, "550 nm": 55, "633 nm": 53, "650 nm": 54}, "permittivity_at_633_nm": {"ε1": 1.9, "ε2": 20}, "interband_ε2": {"0.5 eV": 72, "0.75 eV": 60, "1 eV": 48, "1.25 eV": 34, "1.5 eV": 29, "2 eV": 21, "3 eV": 14, "5 eV": 9.2}, "colour_CIELAB": {"L*": 78, "a*": -2, "b*": 3, "C*": 4}, "sunlight_absorbed_by_an_opaque_piece_percent": 42, "daylight_through_a_10_nm_film_percent": 21, "width_of_hyperbolic_range_eV": 0.0, "absorption_of_a_small_sphere_in_water_um2_per_um3": {"400 to 700 nm": 14, "700 to 1350 nm": 4.6}, "mean_interband_ε2_from_800_to_2500_nm": 47}, "structure": {"cell": {"a": 4.963, "c": 8.401}, "sites": [["Ta", "4f", "1/3", "2/3", 0.0675], ["Fe", "6h", 0.8237, 0.6474, 0.25], ["Sn", "2a", 0, 0, 0]], "relaxed_in": "r²SCAN", "starting_structure": "a guess, made by putting other elements into a structure that a learned potential had relaxed, and scaling its cell"}, "ground_state": {"method": "r²SCAN", "program": "dft", "energy_above_hull_meV_per_atom": 49, "magnetic_order": "antiferromagnetic"}, "notes_on_the_results": {"notes": ["The free electrons' plasma energy is 1.87 eV (1.8 across c and 2.0 along c). The mean ε₁ first rises through zero at 0.44 eV, but with an ε₂ of 83 that is too damped to count as a plasmon. The lowest zero that is sharp, or has little loss, is the plasmon at 19.02 eV.", "The mean ε₂ of the transitions between bands is already over 1 at 0.3 eV, the lowest energy that is looked at, so no onset is given. A clear window, in which it stays under 1 just above the plasmon, is looked for only where the plasmon lies under 5 eV.", "At 633 nm, by axis, ε is 3.3 + 19i across c and −0.92 + 22i along c. Depending on the polarisation, it reflects 51% across c and 56% along c, a contrast of 6 points by the unrounded values.", "The absorption of a small sphere of it in water has no strong, clear peak between 0.5 and 5 eV, but rises to 57 μm² per μm³ by 5 eV. The sphere's plasmon needs ε₁ near −3.5 and a small ε₂.", "From 6.52 eV to 7.49 eV, ε₁ is negative for one polarisation and positive for another, and that is the widest of several such stretches. But to count as hyperbolic it has to be larger in size than ε₂ in both, and no such range is 0.05 eV wide. Within that stretch it comes nearest at 7.24 eV, where ε is −0.89 + 6.2i across c and 1.4 + 7.3i along c."]}, "run_times": {"this_property": ["r²SCAN single point with independent-particle optics (12 atoms, 600 k-points, 194 bands, k·p interpolation between the k-points, spin-polarised): 1.8 min on 16 vCPUs (AMD EPYC)."]}}